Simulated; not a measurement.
{"formula": "Ni4Rh3Cu", "space_group": "I4/mmm", "property": "electric field gradients and quadrupole couplings", "method": {"name": "r²SCAN", "program": "our DFT code", "known_error": "In our tests on 74 crystals, none a known magnet or with a U, 83 quadrupole couplings lay typically 10% from the measured ones, but small ones can be far off, and in four salts with nearly degenerate d orbitals Fe's Mössbauer splittings were mostly 1.6 to 3 times too large."}, "notes": ["The gradients are for atoms at rest. Vzz is the tensor's principal value of largest size. A coupling is the size of eQVzz/h, for the isotope's tabulated quadrupole moment Q (Stone, IAEA, INDC(NDS)-0833, 2021). A site's number counts its element's sites in the structure's order.", "The gradient at Ni is less sure than the known error says. In our repeats of gradients over 0.3 × 10²¹ V/m² that passed our other checks, our DFT code's and VASP's sizes differed by over a quarter at 17 of 48 sites of Ni and 12 of 44 of Ir, against 4% of all others.", "The gradients are those of the magnetic state, whose order, uneven filling of the orbitals or slight distortion can give a site a gradient or an asymmetry that the structure's symmetry forbids. Where it makes a site's atoms differ, the largest is given. An NQR line leaves out the hyperfine field of that order, which would split it.", "The remaining notes are on the crystal's structure and ground state.", "r²SCAN can give a metal moments that are too large, or that the real one lacks, and can choose the wrong order."], "caution": "Some of these results are doubtful; see the notes after them.", "structure": {"cell": {"a": 3.664, "c": 14.436}, "sites": [["Ni", "8g", 0, 0.5, 0.1239], ["Rh", "2a", 0, 0, 0], ["Rh", "4e", 0, 0, 0.2524], ["Cu", "2b", 0, 0, 0.5]], "relaxed_in": "r²SCAN", "starting_structure": "a calculated one from the Alexandria database"}, "values": {"sites": {"Ni": {"Vzz_1e21_V_per_m2": 2.19, "asymmetry": 0.7, "isotope": "61Ni", "quadrupole_coupling_size_MHz": 8.57, "highest_NQR_line_MHz": 4.62}, "Rh1": {"Vzz_1e21_V_per_m2": -0.42, "asymmetry": 0.0}, "Rh2": {"Vzz_1e21_V_per_m2": -0.37, "asymmetry": 0.0}, "Cu": {"Vzz_1e21_V_per_m2": 1.36, "asymmetry": 0.0, "Vzz_axis": "along c", "isotope": "63Cu", "quadrupole_coupling_size_MHz": 7.22, "highest_NQR_line_MHz": 3.61}}}, "ground_state": {"method": "r²SCAN", "program": "our DFT code", "energy_above_hull_meV_per_atom": 41, "magnetic_order": "ferromagnetic"}, "notes_on_the_results": {"notes": ["By Löwdin's projections, Cu's d orbitals hold 9.70 electrons, and dxy + dx²−y² − (dxz + dyz)/2 − dz² is −0.03, with z along the axis of Vzz. These counts move charge from anions to cations, so they compare only between sites with like neighbours, and to about 0.03 electron. A positive imbalance makes Vzz more positive, but uneven p orbitals, which aren't counted, often outweigh it.", "At Ni, Rh1 and Rh2, a coarser mesh of k-points may change the gradient by up to a quarter, or by 0.04 × 10²¹ V/m² where it is small.", "The remaining notes are on the crystal's structure and ground state.", "The ground state leaves out spin–orbit coupling, which is strong on Rh, and can change or remove the moments, and with them the order and any gap."]}, "run_times": {"this_property": ["Our DFT code, r²SCAN single point with electric field gradients, 2 runs (8 atoms, spin-polarised): 64 s (1,944 k-points) and 3.4 min (4,096 k-points) on 16 vCPUs (Intel Xeon).", "Our DFT code, r²SCAN single point (8 atoms, 1,125 k-points, spin-polarised): 3.0 min on 4 vCPUs (Intel Xeon).", "Together these used 83 vCPU-minutes."]}}